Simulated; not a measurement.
{"formula": "NaTlI2", "space_group": "R-3m", "property": "orbital make-up of the electronic states", "method": {"name": "r²SCAN+rVV10, with Löwdin's projections of the states", "program": "our DFT code", "known_error": "In our tests on 61 crystals, our DFT code and VASP agreed within 0.05 eV on a centre and 1 point on a share nine times in ten, but another choice of orbitals often changes a share by 10 to 60% of itself, and typically moves a centre by 0.1 eV, or by 0.3 for an early metal's d and 0.7 for a metal's p."}, "notes": ["Our DFT code projects the states on free atoms' orbitals, made orthogonal by Löwdin's method, and our own script averages over energy, so counts and shares are approximate.", "A shell's centre is the mean energy of the middle 80% of its filled states, over all its element's atoms, and its marks are the means around their 10% and 90% points. Its count includes its share of the bonds, so a formally empty shell has one too.", "Energies are from the valence-band top, and states are counted down to −17 eV. A shell may have gaps between its marks, so its centre is a mean and needn't be a level. Weight in a distant band can pull a mark far out, and the centre too.", "The shares of the highest filled and the lowest empty state are means over any states that are degenerate with them. Those within 0.3 eV can differ, since a flatter band nearby can outweigh that state.", "The rest of the states lies in shells that aren't named, such as most elements' outer s, or in no orbital, as between the atoms. Most metals' empty p shells aren't projected on, so their neighbours' counts and shares take in part of that weight.", "These states are calculated without spin–orbit coupling, which would split I 5p and Tl 6p.", "The remaining notes are on the crystal's structure and ground state.", "Without spin–orbit coupling, the gap in r²SCAN+rVV10 of a halide of Tl or Pb is typically about 10% too narrow.", "With spin–orbit coupling a gap in r²SCAN+rVV10 is usually too narrow, so it needn't be nearer the real one than the gap without."], "values": {"filled_shells": {"Tl 6s": {"electrons_per_atom": 2.0, "centre_eV": -4.21, "lower_mark_eV": -5.1, "upper_mark_eV": -0.7}, "Tl 6p": {"electrons_per_atom": 0.9, "centre_eV": null, "lower_mark_eV": null, "upper_mark_eV": -1.5}, "I 5p": {"electrons_per_atom": 5.5, "centre_eV": -1.72, "lower_mark_eV": -3.0, "upper_mark_eV": -0.8}}, "shares_within_0.3_eV_of_the_valence_band_top_percent": {"I 5p": 75, "Tl 6s": 22, "Tl 6p": 1, "the rest": 1}, "shares_within_0.3_eV_of_the_conduction_band_bottom_percent": {"Tl 6p": 69, "I 5p": 13, "the rest": 18}, "shares_of_the_highest_filled_state_percent": {"I 5p": 77, "Tl 6s": 22, "the rest": 1}, "shares_of_the_lowest_empty_state_percent": {"Tl 6p": 71, "I 5p": 13, "the rest": 16}}, "structure": {"cell": {"a": 4.653, "c": 23.869}, "sites": [["Na", "3a", 0, 0, 0], ["Tl", "3b", 0, 0, 0.5], ["I", "6c", 0, 0, 0.259]], "relaxed_in": "r²SCAN+rVV10", "starting_structure": "a calculated one from the Alexandria database"}, "ground_state": {"method": "r²SCAN+rVV10", "program": "our DFT code", "energy_above_hull_meV_per_atom": 18, "magnetic_order": "none"}, "notes_on_the_results": {"notes": ["Part of Tl 6p lies far down, among the s bands, which pull its lower mark down to −12.0 eV, and can pull its centre too, which comes out at −3.64 eV, so neither is given as a value."]}, "run_times": {"this_property": ["Our DFT code, r²SCAN+rVV10 single point with density of states (4 atoms, 7×7×7 k-mesh, 14×14×14 k-mesh for the density of states): 12 s on 16 vCPUs (Intel Xeon)."]}}